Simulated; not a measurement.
{"formula": "ZnSe", "space_group": "P6_3mc", "property": "shifts of the vibrations at Γ with pressure", "method": {"name": "harmonic modes at Γ, from force constants by perturbation theory in r²SCAN, in cells with 2% less and more volume, with the shape and atoms relaxed", "program": "The DFT code, with our own scripts for the modes and their slopes", "known_error": "In our tests on 14 insulators without moments, half of 62 measured slopes, all under 10 cm⁻¹ per GPa, were met within 0.4, and nine in ten within 1.1."}, "notes": ["A Grüneisen parameter is −d ln ν/d ln V, and a slope is that times the frequency over the bulk modulus, both at zero pressure and 0 K.", "Under 50 cm⁻¹ neither a Grüneisen parameter nor a slope counts as a value, since a small error in the forces can change them much.", "In our tests, two codes' Grüneisen parameters differed by up to 0.15 for lines above 170 cm⁻¹, and mostly by up to 0.4 for those from 90 to 150, and none under 90 was compared. For a line near 90 cm⁻¹ that pressure softens fast, they were −5.9 and −4.4.", "Polar modes are taken at their transverse frequencies.", "The remaining notes are on the crystal's structure and ground state.", "A crystal with this formula and space group has been made, but this one began from another, predicted structure, and needn't have the same arrangement of atoms.", "The gap in r²SCAN is typically 20 to 30% too narrow, by our tests."], "values": {"highest_mode_slope_cm-1_per_GPa": 4.4, "highest_mode_gruneisen_parameter": 1.18, "least_gruneisen_parameter_of_modes_from_50_cm-1": -1.3, "modes": [{"frequency_cm-1": 33, "symmetry": "E2", "allowed_in": "Raman", "gruneisen_parameter": null, "slope_cm-1_per_GPa": null, "kinetic_energy_and_motion": "Se 53%, Zn 47%"}, {"frequency_cm-1": 34, "symmetry": "E2", "allowed_in": "Raman", "gruneisen_parameter": null, "slope_cm-1_per_GPa": null, "kinetic_energy_and_motion": "Se 53%, Zn 47%"}, {"frequency_cm-1": 51, "symmetry": "E1", "allowed_in": "Raman and infrared", "gruneisen_parameter": -1.1, "slope_cm-1_per_GPa": -0.8, "kinetic_energy_and_motion": "Zn 51%, Se 49%"}, {"frequency_cm-1": 51, "symmetry": "E1", "allowed_in": "Raman and infrared", "gruneisen_parameter": -1.0, "slope_cm-1_per_GPa": -0.8, "kinetic_energy_and_motion": "Zn 51%, Se 49%"}, {"frequency_cm-1": 55, "symmetry": "E2", "allowed_in": "Raman", "gruneisen_parameter": -1.3, "slope_cm-1_per_GPa": -1.1, "kinetic_energy_and_motion": "Zn 52%, Se 48%"}, {"frequency_cm-1": 79, "symmetry": "B1", "allowed_in": "neither Raman nor infrared", "gruneisen_parameter": 1.2, "slope_cm-1_per_GPa": 1.4, "kinetic_energy_and_motion": "Se 53%, Zn 47%"}, {"frequency_cm-1": 79, "symmetry": "B1", "allowed_in": "neither Raman nor infrared", "gruneisen_parameter": 1.2, "slope_cm-1_per_GPa": 1.5, "kinetic_energy_and_motion": "Se 53%, Zn 47%"}, {"frequency_cm-1": 142, "symmetry": "A1", "allowed_in": "Raman and infrared", "gruneisen_parameter": 1.0, "slope_cm-1_per_GPa": 2.1, "kinetic_energy_and_motion": "Zn 53%, Se 47%"}, {"frequency_cm-1": 143, "symmetry": "A1", "allowed_in": "Raman and infrared", "gruneisen_parameter": 1.0, "slope_cm-1_per_GPa": 2.2, "kinetic_energy_and_motion": "Zn 53%, Se 47%"}, {"frequency_cm-1": 173, "symmetry": "B1", "allowed_in": "neither Raman nor infrared", "gruneisen_parameter": 0.6, "slope_cm-1_per_GPa": 1.6, "kinetic_energy_and_motion": "Zn 64%, Se 36%"}, {"frequency_cm-1": 203, "symmetry": "E2", "allowed_in": "Raman", "gruneisen_parameter": 1.86, "slope_cm-1_per_GPa": 5.8, "kinetic_energy_and_motion": "Zn 52%, Se 48%; stretches Zn–Se"}, {"frequency_cm-1": 203, "symmetry": "E1", "allowed_in": "Raman and infrared", "gruneisen_parameter": 1.91, "slope_cm-1_per_GPa": 5.9, "kinetic_energy_and_motion": "Se 50%, Zn 50%; stretches Zn–Se"}, {"frequency_cm-1": 204, "symmetry": "A1", "allowed_in": "Raman and infrared", "gruneisen_parameter": 1.77, "slope_cm-1_per_GPa": 5.5, "kinetic_energy_and_motion": "Zn 55%, Se 45%; stretches Zn–Se"}, {"frequency_cm-1": 205, "symmetry": "E2", "allowed_in": "Raman", "gruneisen_parameter": 1.79, "slope_cm-1_per_GPa": 5.6, "kinetic_energy_and_motion": "Zn 52%, Se 48%; stretches Zn–Se"}, {"frequency_cm-1": 205, "symmetry": "E1", "allowed_in": "Raman and infrared", "gruneisen_parameter": 1.74, "slope_cm-1_per_GPa": 5.5, "kinetic_energy_and_motion": "Zn 54%, Se 46%; stretches Zn–Se"}, {"frequency_cm-1": 206, "symmetry": "E1", "allowed_in": "Raman and infrared", "gruneisen_parameter": 1.89, "slope_cm-1_per_GPa": 6.0, "kinetic_energy_and_motion": "Se 51%, Zn 49%; stretches Zn–Se"}, {"frequency_cm-1": 206, "symmetry": "E2", "allowed_in": "Raman", "gruneisen_parameter": 1.9, "slope_cm-1_per_GPa": 6.0, "kinetic_energy_and_motion": "Se 51%, Zn 49%; stretches Zn–Se"}, {"frequency_cm-1": 213, "symmetry": "B1", "allowed_in": "neither Raman nor infrared", "gruneisen_parameter": 1.72, "slope_cm-1_per_GPa": 5.6, "kinetic_energy_and_motion": "Se 64%, Zn 36%; stretches Zn–Se"}, {"frequency_cm-1": 227, "symmetry": "A1", "allowed_in": "Raman and infrared", "gruneisen_parameter": 1.34, "slope_cm-1_per_GPa": 4.7, "kinetic_energy_and_motion": "Se 53%, Zn 47%; stretches Zn–Se"}, {"frequency_cm-1": 228, "symmetry": "A1", "allowed_in": "Raman and infrared", "gruneisen_parameter": 1.35, "slope_cm-1_per_GPa": 4.7, "kinetic_energy_and_motion": "Se 53%, Zn 47%; stretches Zn–Se"}, {"frequency_cm-1": 243, "symmetry": "B1", "allowed_in": "neither Raman nor infrared", "gruneisen_parameter": 1.18, "slope_cm-1_per_GPa": 4.4, "kinetic_energy_and_motion": "Zn 53%, Se 47%; stretches Zn–Se"}, {"frequency_cm-1": 243, "symmetry": "B1", "allowed_in": "neither Raman nor infrared", "gruneisen_parameter": 1.18, "slope_cm-1_per_GPa": 4.4, "kinetic_energy_and_motion": "Zn 53%, Se 47%; stretches Zn–Se"}], "bulk_modulus_GPa": 65, "percent_change_of_axes_for_1_percent_of_volume": {"a": 0.34, "c": 0.32}}, "measured": ["Measured on ZnSe (F-43m): bulk modulus 59 GPa (polycrystal, 298 K).", "Measured on ZnSe (zincblende, F-43m): bulk modulus 62 GPa (ultrasonic).", "Measured on ZnSe (zincblende, F-43m): bulk modulus 62.4 GPa."], "structure": {"cell": {"a": 4.005, "c": 19.65}, "sites": [["Zn", "2a", 0, 0, 0], ["Zn", "2b", "1/3", "2/3", 0.1669], ["Zn", "2b", "1/3", "2/3", 0.8333], ["Se", "2a", 0, 0, 0.1251], ["Se", "2b", "1/3", "2/3", 0.2917], ["Se", "2b", "1/3", "2/3", 0.9581]], "relaxed_in": "r²SCAN", "starting_structure": "a calculated one from the Alexandria database"}, "ground_state": {"method": "r²SCAN", "program": "dft", "energy_above_hull_meV_per_atom": 0, "magnetic_order": "none"}, "notes_on_the_results": {"notes": ["A separate calculation of its harmonic spectrum, by frozen waves, found no imaginary mode at its own wavevectors."]}, "run_times": {"this_property": ["r²SCAN relaxation in a fixed cell, 5 runs (12 atoms, 162 k-points): from 14 s (2 steps) to 24 s (3 steps) on 16 vCPUs (AMD EPYC), summing to 96 s.", "r²SCAN DFPT Γ-point phonons with their ground state, 3 runs (12 atoms, 98 k-points): 27 to 32 s each on 16 vCPUs (AMD EPYC), summing to 90 s.", "Together these used 50 vCPU-minutes."]}}